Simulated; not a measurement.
{"formula": "LiSmGe", "space_group": "P-62m", "property": "Bader charges", "method": {"name": "r²SCAN, with Bader's analysis of the density", "program": "our DFT code", "known_error": "In our tests on ten compounds of lanthanides with 4f in the core, our DFT code's charge on the lanthanide was 0.03 to 0.08 e higher than VASP's, and no other element's differed by more."}, "notes": ["Sites are numbered by element in the order of the structure's list, and are given only where an element's atoms differ by 0.05 e or more.", "A Bader charge is not an oxidation state: in a salt it's usually smaller, and in an alloy it also counts how the atoms share the space.", "Our own script averages the atoms' charges, and gives any maximum of the density on a bond between two like atoms of a non-metal or metalloid to those atoms.", "Electrons between the atoms, as in an electride, count as an atom's unless the density has a maximum there.", "The remaining notes are on the crystal's structure and ground state.", "Sm is calculated as trivalent, with its 4f electrons held in the core, so their moment and levels are left out. Its PAW file is pslibrary's, regenerated with an added f projector that was set by agreement with VASP."], "caution": "The crystal's structure or ground state is in some doubt; see the notes after the results.", "values": {"mean_charges_e": {"Li": 0.84, "Sm": 1.42, "Ge": -2.26}, "charges_of_unlike_sites_e": {"Ge1": -2.43, "Ge2": -2.18}, "mean_basin_volumes_Å3": {"Li": 3.8, "Sm": 21.5, "Ge": 39.4}}, "structure": {"cell": {"a": 7.214, "c": 4.303}, "sites": [["Li", "3f", 0.2325, 0, 0], ["Sm", "3g", 0.5806, 0, 0.5], ["Ge", "1b", 0, 0, 0.5], ["Ge", "2c", "1/3", "2/3", 0]], "relaxed_in": "r²SCAN", "starting_structure": "a calculated one from the Materials Project"}, "ground_state": {"method": "r²SCAN", "program": "our DFT code", "energy_above_hull_meV_per_atom": 0, "magnetic_order_without_4f_moments": "none"}, "notes_on_the_results": {"notes": ["The remaining notes are on the crystal's structure and ground state.", "The ground state's bands, in r²SCAN, touch or overlap only slightly, and that functional can close a real gap."]}, "run_times": {"this_property": ["Our DFT code, r²SCAN single point with Bader charges (9 atoms, 588 k-points): 26 s on 4 vCPUs (AMD EPYC)."]}}